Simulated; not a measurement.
{"formula": "Sn2OF2", "space_group": "P2_1/m", "property": "relaxed structure and formation energy", "method": {"name": "r²SCAN+rVV10", "program": "our DFT code", "known_error": "On crystals of molecules or chains in our tests, it missed measured formation enthalpies by 0.07 eV per atom and volumes by 3% on average; but in 131 F-rich crystals, r²SCAN+rVV10, mostly without a U, made every volume smaller than the measured one, by 6% on average. Its competing phases and elements may have used any of our builds. Put on one zero, their energies agreed within 0.13 meV per atom in nine of ten, but about one magnetic run in fifty ended in another state."}, "notes": ["A learned potential took the relaxation's first steps, and DFT finished it. No distortion of lower symmetry was looked for, except any that an order of spins or orbitals brings, so the crystal may be unstable against one.", "The values with spin–orbit coupling rest on a further run, with no atom moved. All the others leave it out. In our tests on six compounds, our DFT code and VASP differed by 0.01 eV per atom on average in the coupling's effect on the formation energy.", "The hull is built from a list of measured and predicted phases of these elements, in the same method. Most of those were relaxed by a learned potential and then loosely by DFT, which in a few left the potential's cell as it was.", "A label such as Sn1 counts that element's sites, in the structure's order.", "The formation energy is relative to grey Sn, O₂ molecules and F₂ molecules.", "The gap in r²SCAN+rVV10 is typically 20 to 30% too narrow, by our tests."], "caution": "Some of these results are doubtful; see the notes after them.", "values": {"formation_energy_eV_per_atom": -1.988, "energy_above_hull_meV_per_atom": 65, "cohesive_energy_eV_per_atom": 4.3, "band_gap_eV": 1.68, "gap_is_direct": false, "least_direct_gap_eV": 3.05, "density_g_per_cm3": 5.54, "volume_Å3_per_atom": 17.46, "magnetic_order": "none", "formation_energy_with_spin_orbit_eV_per_atom": -1.977, "band_gap_with_spin_orbit_eV": 1.67, "least_direct_gap_with_spin_orbit_eV": 3.04, "dimensions_of_bonding": 1, "is_polar": false, "nearest_neighbours_Å": {"Sn–F": 2.03, "Sn–O": 2.12}, "neighbours": {"Sn1": "5 F (1 at 2.03, 2 at 2.28 and 2 at 2.78 Å) and 1 O at 2.34 Å", "Sn2": "3 O (1 at 2.12 and 2 at 2.29 Å) and 1 F at 2.15 Å [SnO₃F, all to one side, with angles of 71, 77, 103 and 127°]", "O": "4 Sn (1 at 2.12, 2 at 2.29 and 1 at 2.34 Å)", "F1": "3 Sn (1 at 2.03 and 2 at 2.78 Å)", "F2": "3 Sn (1 at 2.15 and 2 at 2.28 Å)"}, "shortest_distances_of_other_pairs_Å": {"Sn–Sn": 3.45}, "lowest_mixture_of_other_formulas": [{"formula": "SnF2", "space_group": "Pbcn", "share_of_atoms": 0.6, "formation_energy_eV_per_atom": -2.446, "structure_is_from": "our own calculations"}, {"formula": "SnO2", "space_group": "P4_2/mnm", "share_of_atoms": 0.3, "formation_energy_eV_per_atom": -1.953, "structure_is_from": "the Materials Project"}, {"formula": "Sn", "share_of_atoms": 0.1}], "energy_above_that_mixture_meV_per_atom": 65}, "measured": ["Measured on Sn2OF2 (C2/m): density 5.11 g/cm³ (single crystal, measured density).", "Measured on Sn2OF2 (C2/m): volume 18.87 Å³/atom (diffraction)."], "structure": {"cell": {"a": 4.896, "b": 4.091, "c": 8.774, "beta": 96.66}, "sites": [["Sn", "2e", 0.1762, 0.25, 0.1731], ["Sn", "2e", 0.2509, 0.25, 0.5917], ["O", "2e", 0.9555, 0.25, 0.3955], ["F", "2e", 0.8081, 0.25, 0.0396], ["F", "2e", 1.0003, 0.25, 0.7775]], "relaxed_in": "r²SCAN+rVV10", "before_relaxation": {"source": "a calculated one from the Alexandria database", "space_group": "P2_1/m", "cell": {"a": 5.04, "b": 4.195, "c": 9.09, "beta": 96.56}, "sites": [["Sn", "2e", 0.1635, 0.25, 0.1731], ["Sn", "2e", 0.2453, 0.25, 0.5878], ["O", "2e", 0.9527, 0.25, 0.3972], ["F", "2e", 0.8033, 0.25, 0.0386], ["F", "2e", 0.9987, 0.25, 0.7734]]}}, "notes_on_the_results": {"notes": ["In a separate calculation of its elastic constants at 0 K, a strain lowered the structure's energy, so it came out mechanically unstable. These values are for it undistorted.", "Through its 1 O and 5 F, Sn1 shares edges with 6 Sn, and a corner with 1 Sn (Sn–O–Sn 110°). Through its 3 O and 1 F, Sn2 shares edges with 4 Sn, and corners with 3 Sn (Sn–O–Sn 110 to 127°).", "The strongest bonds, judged by their lengths, form chains, and the shortest contact between those is F–F at 2.58 Å.", "Another structure of this formula, a measured one (COD 2106752) in space group C2/m, lies 50 meV per atom below the crystal. That structure has a formation energy of −2.039 eV per atom and 18.1 Å³ per atom, and is listed with 10 atoms in its primitive cell. On its own mesh of k-points, that structure's gap is 2.6 eV in r²SCAN+rVV10.", "The SnF₂ in the mixture lies 5 meV per atom below a measured form, which is in space group C2/c (COD 1523455).", "No moments survive from a start with parallel spins.", "The band gap is indirect, from Γ to the zone-boundary point k = (0, 0.5, 0). The least direct gap lies at a point near k = (0, 0.22, 0.34). Here k is in the reciprocal axes of the conventional cell."]}, "run_times": {"relaxation_and_ground_state": ["The learned potential PET-MAD, first guess at the structure, which DFT may not use (10 atoms): 12 s on 4 vCPUs (AMD EPYC).", "Our DFT code, r²SCAN+rVV10 single point, 2 runs (10 atoms): 3 s (36 k-points) and 7 s (48 k-points, spin-polarised) on 4 vCPUs (AMD EPYC).", "Our DFT code, r²SCAN+rVV10 relaxation, 2 runs (10 atoms): 8 s (252 k-points, 2 steps) and 11 s (48 k-points, 11 steps) on 16 vCPUs (AMD EPYC).", "Our DFT code, r²SCAN+rVV10 single point with band energies (10 atoms, 60 k-points, bands at 118 k-points): 7 s on 16 vCPUs (AMD EPYC).", "Our DFT code, r²SCAN+rVV10 single point with band energies (10 atoms, 60 k-points, bands at 25 k-points): 11 s on 4 vCPUs (Intel Xeon).", "Our DFT code, r²SCAN+rVV10+SOC single point with band energies (10 atoms, 36 k-points, bands at 14 k-points): 17 s on 16 vCPUs (Intel Xeon).", "Together these used 14 vCPU-minutes."]}}